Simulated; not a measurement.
{"formula": "Cu2HgGeTe4", "space_group": "I-42m", "property": "optical response and colour of a metal", "method": {"name": "r²SCAN+rVV10", "program": "dft", "known_error": "In our tests on 21 metals, its reflectance near 633 nm missed the measured one by 4 percentage points in the median, but by 19 to 28 in copper, TiN and AuAl₂, and in an earlier test by 38 in VN."}, "notes": ["The spectrum is that of independent particles, without local fields or spin–orbit coupling. The free electrons' damping isn't calculated, but taken as 0.1 eV. The transitions between bands are smeared by 0.1 eV, and their lifetimes, which would smooth peaks and dips, are left out.", "A reflectance is a flat surface's at normal incidence, and the colour is that of its mirror reflection in daylight. They and ε are means over polarisations. The film is free-standing and has that mean ε, and the sunlight is AM1.5G. The sphere is far smaller than the wavelength, and a value for a range is a mean over photon energy. The dip is the lowest clear local minimum from 390 to 750 nm, and its place is only rough.", "r²SCAN+rVV10 puts the filled d bands of Cu too high, so any transitions from them begin too low, in a true metal by some tenths of an eV.", "The remaining notes are on the crystal's structure and ground state.", "r²SCAN+rVV10 puts Cu's and Ag's filled d levels too high, so such a compound's gap is typically 0.6 to 1.1 eV too narrow, and can close."], "caution": "Some of these results are doubtful; see the notes after them.", "values": {"unscreened_plasma_energy_of_free_electrons_eV": null, "polarisation_of_plasmon_and_onset": "none, as they are those of the mean ε", "lowest_plasmon_eV": null, "interband_onset_eV": null, "reflectance_percent": {"450 nm": 35, "550 nm": 32, "633 nm": 35, "650 nm": 34}, "permittivity_at_633_nm": {"ε1": 9.5, "ε2": 8.5}, "dip_in_reflectance": {"wavelength_nm": 550, "reflectance_percent": 32}, "interband_ε2": {"0.5 eV": 4.8, "0.75 eV": 6.0, "1 eV": 9.0, "1.25 eV": 15, "1.5 eV": 10, "2 eV": 8.8, "3 eV": 13, "5 eV": 8.7}, "colour_CIELAB": {"L*": 65, "a*": 2, "b*": -3, "C*": 4}, "sunlight_absorbed_by_an_opaque_piece_percent": 62, "daylight_through_a_10_nm_film_percent": 44, "width_of_hyperbolic_range_eV": 0.0, "absorption_of_a_small_sphere_in_water_um2_per_um3": {"400 to 700 nm": 9.6, "700 to 1350 nm": 4.8}, "mean_interband_ε2_from_800_to_2500_nm": 9.6}, "structure": {"cell": {"a": 6.153, "c": 11.908}, "sites": [["Cu", "4d", 0, 0.5, 0.25], ["Hg", "2a", 0, 0, 0], ["Ge", "2b", 0, 0, 0.5], ["Te", "8i", 0.2357, 0.2357, 0.3617]], "relaxed_in": "r²SCAN+rVV10", "starting_structure": "a calculated one, made by putting other elements into a structure from the Materials Project or the Crystallography Open Database and relaxing it with the learned potential PET-OMat"}, "ground_state": {"method": "r²SCAN+rVV10", "program": "dft", "energy_above_hull_meV_per_atom": 1, "magnetic_order": "none"}, "notes_on_the_results": {"notes": ["In this method it is a semimetal, whose few free carriers depend on how the Fermi level is smeared. Their plasma energy comes out about 0.5 eV (0.5 across c and 0.4 along c), which is too rough to count as a value, and the plasmon gets none either.", "Up to 8 eV, the mean ε₂ of the transitions between bands has local peaks of 16 at 1.2 eV and 13 at 3.1 eV. It is already over 1 at 0.3 eV, the lowest energy that is looked at, so no onset is given.", "At 633 nm, depending on the polarisation, it reflects 36% across c and 32% along c, a contrast of 4 points.", "The absorption of a small sphere of it in water has no strong, clear peak between 0.5 and 5 eV, but rises to 51 μm² per μm³ by 5 eV. The sphere's plasmon needs ε₁ near −3.5 and a small ε₂.", "From 4.82 eV to 6.04 eV, ε₁ is negative for one polarisation and positive for another, and that is the widest of several such stretches. But to count as hyperbolic it has to be larger in size than ε₂ in both, and no such range is 0.05 eV wide. Within that stretch it comes nearest at 5.40 eV, where ε is −1.1 + 7.2i across c and 1.7 + 6.5i along c."]}, "run_times": {"this_property": ["r²SCAN+rVV10 single point with independent-particle optics (8 atoms, 245 k-points, 62 empty bands): 41 min on 4 vCPUs (AMD EPYC)."]}}